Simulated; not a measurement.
{"formula": "Bi2S3", "space_group": "C2/m", "property": "Bader charges", "method": {"name": "r²SCAN+rVV10, with Bader's analysis of the density", "program": "our DFT code", "known_error": "In our tests on over 100 crystals, our DFT code's and VASP's mean charges of an element differed by 0.01 e in the median, and by about 0.3 e at most, in perchlorates, where our DFT code's match a calculation with all the electrons."}, "notes": ["Sites are numbered by element in the order of the structure's list, and are given only where an element's atoms differ by 0.05 e or more.", "A Bader charge is not an oxidation state: in a salt it's usually smaller, and in an alloy it also counts how the atoms share the space.", "Our own script averages the atoms' charges, and gives any maximum of the density on a bond between two like atoms of a non-metal or metalloid to those atoms.", "The values leave out spin–orbit coupling.", "The remaining notes are on the crystal's structure and ground state.", "Without spin–orbit coupling, the gap in r²SCAN+rVV10 of a compound of Pb, Bi or Po can be far wider than the real one, as it is in PbTe and Bi₂Te₃.", "With spin–orbit coupling a gap in r²SCAN+rVV10 is usually too narrow, so it needn't be nearer the real one than the gap without."], "caution": "The crystal's structure or ground state is in some doubt; see the notes after the results.", "values": {"mean_charges_e": {"Bi": 1.32, "S": -0.88}, "charges_of_unlike_sites_e": {"Bi1": 1.29, "Bi2": 1.35, "S1": -0.84, "S2": -0.92, "S3": -0.88}, "mean_basin_volumes_Å3": {"Bi": 22.8, "S": 29.7}}, "structure": {"cell": {"a": 14.518, "b": 3.976, "c": 9.397, "beta": 95.62}, "sites": [["Bi", "4i", 0.1207, 0, 0.4892], ["Bi", "4i", 0.3171, 0, 0.8707], ["S", "4i", 0.135, 0, 0.9416], ["S", "4i", 0.2623, 0, 0.3412], ["S", "4i", 0.4606, 0, 0.6766]], "relaxed_in": "r²SCAN+rVV10", "starting_structure": "a guess, made by putting other elements into a known structure and scaling its cell"}, "ground_state": {"method": "r²SCAN+rVV10", "program": "our DFT code", "energy_above_hull_meV_per_atom": 60, "magnetic_order": "none"}, "notes_on_the_results": {"notes": ["The remaining notes are on the crystal's structure and ground state.", "The crystal's relaxation moved far from the starting structure.", "The crystal lies 60 meV per atom above another structure of this formula, a measured one (COD 9003474) in space group Pnma."]}, "run_times": {"this_property": ["Our DFT code, r²SCAN+rVV10 single point with Bader charges (10 atoms, 144 k-points): 9 s on 16 vCPUs (AMD EPYC)."]}}